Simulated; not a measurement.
{"formula": "TlPbBr2Cl", "space_group": "Cmcm", "property": "effective masses", "method": {"name": "r²SCAN+rVV10 without spin–orbit coupling or phonons, as the bare bands' conductivity masses, averaged over each edge's carriers at 300 K", "program": "The DFT code and BoltzTraP2 26.3.1", "known_error": "Without spin–orbit coupling, masses in compounds of Tl, Pb, Bi, Po or At can be far off, and in our tests on two lead chalcogenides were about four times the measured ones or more."}, "notes": ["A carrier's mass is the harmonic mean over directions.", "The distance to the next band is the least at one k-point, among the states within 0.1 eV of the edge.", "Spin–orbit coupling on its heavy atoms can change the masses markedly.", "Coordinates of k are in the reciprocal axes of the conventional cell.", "The remaining notes are on the crystal's structure and ground state.", "Without spin–orbit coupling, the gap in r²SCAN+rVV10 of a halide of Tl or Pb is typically about 10% too narrow.", "With spin–orbit coupling a gap in r²SCAN+rVV10 is usually too narrow, so it needn't be nearer the real one than the gap without."], "values": {"electron_mass_mₑ": 0.46, "electron_masses_by_direction_mₑ": {"along a": 0.25, "along b": 0.47, "along c": 2.3}, "electron_density_of_states_mass_mₑ": 0.86, "effective_density_of_conduction_states_at_300_K_per_cm3": 2e+19, "conduction_bottom_at": "near k = (0, 1, 0.13)", "distance_to_the_next_conduction_band_eV": 0.03, "hole_mass_mₑ": 0.88, "hole_masses_by_direction_mₑ": {"along a": 0.75, "along c": 0.91, "along b": 1.0}, "hole_density_of_states_mass_mₑ": 1.4, "effective_density_of_valence_states_at_300_K_per_cm3": 3.9e+19, "valence_top_at": "near k = (0.26, 0, 0)", "distance_to_the_next_valence_band_eV": 0.03}, "structure": {"cell": {"a": 4.378, "b": 14.022, "c": 10.629}, "sites": [["Tl", "4c", 0, 0.2609, 0.25], ["Pb", "4a", 0, 0, 0], ["Br", "8f", 0, 0.3568, 0.557], ["Cl", "4c", 0, 0.9238, 0.25]], "relaxed_in": "r²SCAN+rVV10", "starting_structure": "a calculated one, made by putting other elements into a structure from the Materials Project or the Crystallography Open Database and relaxing it with the learned potential PET-OMat"}, "ground_state": {"method": "r²SCAN+rVV10", "program": "dft", "energy_above_hull_meV_per_atom": 19, "magnetic_order": "none"}, "run_times": {"this_property": ["r²SCAN+rVV10 single point with band energies, 6 runs (10 atoms, 48 k-points): from 8 s (bands at 42 k-points) to 15 s (bands at 320 k-points) on 16 vCPUs (Intel Xeon), summing to 71 s.", "r²SCAN+rVV10 single point with band energies (10 atoms, 48 k-points, bands at 1 k-point): 8 s on 4 vCPUs (Intel Xeon).", "BoltzTraP2, band interpolation and Boltzmann transport (10 atoms, 5 bands, 737 irreducible k-points): 14 s on 4 vCPUs (AMD EPYC).", "Together these used 20 vCPU-minutes."]}}